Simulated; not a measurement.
{"series": "Permittivity and gap: perovskite AZrO₃ with 2 In for Zr and 1 O vacancy in 8 formula units, in the lowest arrangement found, stress-free", "what_changes": "A", "about": "These values are gathered from the members' own records, and the series may have further members that aren't given here. A pair of members is compared in the methods that have both. The methods disagree on it if two put it in opposite orders, each by more than any stated margin, and it's otherwise too close to tell if one is within that margin. Signs are counted likewise. A percentage is null where the mean size is within the margin. Agreement between methods doesn't show that they're right.", "quantities": [{"quantity": "1000 over the mean static permittivity", "methods_and_checks": ["DFT in VASP at 0 K, in small ordered cells, from structures that the learned potential PET-MAD proposed. Each functional has its own relaxations. A ferroelectric cell's permittivity is that of one frozen domain. So a dopant or strain that makes it more polar can lower it here, and yet raise it at room temperature, by bringing the Curie point nearer. No such permittivity has a check against measurements. Of the checks against measurements that bear on such cells, r²SCAN+rVV10 passed 2 and missed 1, as the members' records say. It missed the check of changes with doping and alloying. A doped cell is one arrangement in one shape of cell, either of which can decide the sign of a change."], "members": [{"member": "Ba", "note": "As the cell repeats, its added In atoms form endless rows of sites under 4 Å apart. By formal charges, its ions' shifts give a polarisation in µC/cm² of 1 in r²SCAN+rVV10, 2.4 in PBEsol and 2.4 in the LDA. Its own record lists a doubt.", "r²SCAN+rVV10": 24.4, "PBEsol": 24.5, "LDA": 27.7}, {"member": "Sr", "note": "As the cell repeats, its added In atoms form endless rows of sites under 4 Å apart. By formal charges, its ions' shifts give a polarisation in µC/cm² of 2.8 in r²SCAN+rVV10, 2.9 in PBEsol and 3 in the LDA.", "r²SCAN+rVV10": 36.5, "PBEsol": 34.1, "LDA": 38.0}], "agreement": {"margin": 0.5, "all methods": {"on_each_member's_sign": {"agree": 2, "disagree": 0}, "on_each_pair's_order": {"agree": 1, "disagree": 0}}, "PBEsol against r²SCAN+rVV10": {"on_each_member's_sign": {"agree": 2, "disagree": 0}, "on_each_pair's_order": {"agree": 1, "disagree": 0}, "mean_difference": -1.15, "mean_absolute_difference_as_percent_of_the_mean_size": 4.1, "mean_absolute_difference_in_changes_between_members_as_percent_of_their_mean_size": 20.7}, "LDA against r²SCAN+rVV10": {"on_each_member's_sign": {"agree": 2, "disagree": 0}, "on_each_pair's_order": {"agree": 1, "disagree": 0}, "mean_difference": 2.4, "mean_absolute_difference_as_percent_of_the_mean_size": 7.9, "mean_absolute_difference_in_changes_between_members_as_percent_of_their_mean_size": 14.9}}}, {"quantity": "the permittivity between fields of ±1 MV/cm along the most polarisable axis", "methods_and_checks": ["DFT in VASP at 0 K, in small ordered cells, from structures that the learned potential PET-MAD proposed. Each functional has its own relaxations. For such cells it has no check against measurements. A doped cell is one arrangement in one shape of cell, either of which can decide the sign of a change."], "members": [{"member": "Ba", "note": "As the cell repeats, its added In atoms form endless rows of sites under 4 Å apart. Its own record lists a doubt.", "r²SCAN+rVV10": 40.8, "PBEsol": 46.8, "LDA": 41.4}, {"member": "Sr", "note": "As the cell repeats, its added In atoms form endless rows of sites under 4 Å apart.", "r²SCAN+rVV10": 30.5, "PBEsol": 33.6, "LDA": 29.7}], "agreement": {"margin": 1.2, "all methods": {"on_each_member's_sign": {"agree": 2, "disagree": 0}, "on_each_pair's_order": {"agree": 1, "disagree": 0}}, "PBEsol against r²SCAN+rVV10": {"on_each_member's_sign": {"agree": 2, "disagree": 0}, "on_each_pair's_order": {"agree": 1, "disagree": 0}, "mean_difference": 4.55, "mean_absolute_difference_as_percent_of_the_mean_size": 12.8, "mean_absolute_difference_in_changes_between_members_as_percent_of_their_mean_size": 28.2}, "LDA against r²SCAN+rVV10": {"on_each_member's_sign": {"agree": 2, "disagree": 0}, "on_each_pair's_order": {"agree": 1, "disagree": 0}, "mean_difference": -0.1, "mean_absolute_difference_as_percent_of_the_mean_size": 2.0, "mean_absolute_difference_in_changes_between_members_as_percent_of_their_mean_size": 13.6}}}, {"quantity": "the gap, in eV", "methods_and_checks": ["DFT in VASP at 0 K, in small ordered cells, from structures that the learned potential PET-MAD proposed. Each functional has its own relaxations, but for the hybrids and any G₀W₀, which are on the r²SCAN+rVV10 structures. Of the checks against measurements that bear on such cells, HSE06 passed 1 and missed none, as the members' records say. A doped cell is one arrangement in one shape of cell, either of which can decide the sign of a change."], "members": [{"member": "Ba", "note": "As the cell repeats, its added In atoms form endless rows of sites under 4 Å apart. Its own record lists a doubt.", "r²SCAN+rVV10": 2.57, "PBEsol": 2.27, "LDA": 2.3, "HSE06": 3.6, "dielectric-dependent hybrid": 3.96}, {"member": "Sr", "note": "As the cell repeats, its added In atoms form endless rows of sites under 4 Å apart.", "r²SCAN+rVV10": 2.78, "PBEsol": 2.44, "LDA": 2.47, "HSE06": 3.81, "dielectric-dependent hybrid": 4.27}], "agreement": {"margin": 0.02, "all methods": {"on_each_member's_sign": {"agree": 2, "disagree": 0}, "on_each_pair's_order": {"agree": 1, "disagree": 0}}, "PBEsol against r²SCAN+rVV10": {"on_each_member's_sign": {"agree": 2, "disagree": 0}, "on_each_pair's_order": {"agree": 1, "disagree": 0}, "mean_difference": -0.32, "mean_absolute_difference_as_percent_of_the_mean_size": 12.0, "mean_absolute_difference_in_changes_between_members_as_percent_of_their_mean_size": 19.0}, "LDA against r²SCAN+rVV10": {"on_each_member's_sign": {"agree": 2, "disagree": 0}, "on_each_pair's_order": {"agree": 1, "disagree": 0}, "mean_difference": -0.29, "mean_absolute_difference_as_percent_of_the_mean_size": 10.8, "mean_absolute_difference_in_changes_between_members_as_percent_of_their_mean_size": 19.0}, "HSE06 against r²SCAN+rVV10": {"on_each_member's_sign": {"agree": 2, "disagree": 0}, "on_each_pair's_order": {"agree": 1, "disagree": 0}, "mean_difference": 1.03, "mean_absolute_difference_as_percent_of_the_mean_size": 38.5, "mean_absolute_difference_in_changes_between_members_as_percent_of_their_mean_size": 0.0}, "dielectric-dependent hybrid against r²SCAN+rVV10": {"on_each_member's_sign": {"agree": 2, "disagree": 0}, "on_each_pair's_order": {"agree": 1, "disagree": 0}, "mean_difference": 1.44, "mean_absolute_difference_as_percent_of_the_mean_size": 53.8, "mean_absolute_difference_in_changes_between_members_as_percent_of_their_mean_size": 47.6}}}]}